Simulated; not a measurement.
{"material": "amorphous SiO₂/largely crystalline HfO₂ with an oxide layer of 50% Dy and 50% Pr", "family": "dipole layers between amorphous silica and largely crystalline hafnia", "design": {"dopant": "Pr", "codopant": "Dy", "share": 50}, "added_cations_1e14_per_cm2": {"Dy": 3.63, "Pr": 3.63}, "method": "Learned potentials made this structure. NEP89 quenched the two films, and PET-MAD relaxed them, and then, with every mass set to 25 u, melted the middle of the stack at 5000 K, held it at 3200 K for 4.5 ps, cooled it to 1400 K in 9 ps and then to 100 K, and relaxed it. r²SCAN in our DFT code at 500 eV (PAW, Γ point, dipole correction) then relaxed it for up to 12 steps, towards 0.12 eV/Å. Atoms tagged 0 stayed where the potentials put them, and those tagged 2 moved as one body. The undoped stacks' and crystalline oxides' values were calculated beforehand in our DFT code, with the same PAW files. A threshold shift is the vacuum step of a blank, which is the same stack with a layer of HfO₂, less this stack's. The learned potential is poor for open 4f shells, so it melted Y in place of Dy, and only the DFT relaxation tells the two apart. There Dy is trivalent, with its 4f electrons held in the core, so their levels are left out of the gap. The learned potential is poor for open 4f shells, so it melted La in place of Pr, and only the DFT relaxation tells the two apart. There Pr is trivalent, with its 4f electrons held in the core, so their levels are left out of the gap.", "check_against_measurements": "This method missed its check: for six elements, differences between mean shifts were 0.32 V off, where 0.25 was allowed and predicting no change gives 0.44. That supports a large change's direction, and not its size. The other quantities are unchecked. Measured with Dy alone, in other stacks: about −0.25 V from a 1 nm cap, of which an unknown share reached the interface (Van Elshocht et al., Journal of Vacuum Science and Technology B 27, 209, 2009). No measured shift was compared for Pr.", "limits": "There is no silicon channel, gate metal or fixed charge, and the layer was put at the interface by hand. The potentials have no explicit long-range electrostatics. PET-MAD's energies favour large dipoles more than r²SCAN's do, so it probably exaggerates differences between layers. The slab's free faces can set its gap. The melt's height is fixed by an assumed volume for each oxide, which the added thickness mostly repeats.", "note": "This is one small glass. Its step scatters from glass to glass by 0.6 to 1.2 V, depending on the layer, so only the mean of many is a prediction. A state's shares are as our DFT code divides it among the atoms, and another division would give other shares.", "caution": "Some of these results are doubtful; see the notes after them.", "zero_of_the_shifts": "The blank only adds HfO₂ to HfO₂, which should shift nothing, yet its vacuum step lies 0.26 ± 0.05 V from that of the stack with no layer, for an unknown cause. So the zero of these shifts is unsure by about that much, and those from the blank were mostly more negative than the measured ones.", "threshold_shift_of_all_cells_V": {"mean": -0.549, "standard_error": 0.068, "cells": 128, "mean_from_the_stack_with_no_layer": -0.284}, "r2SCAN": {"vacuum_step_hafnia_less_silica_eV": -1.277, "slab_gap_eV": 4.141, "highest_filled_state_shares": {"O": 0.95, "Si": 0.0, "Hf": 0.03, "Pr": 0.02, "Dy": 0.01}, "lowest_empty_state_shares": {"O": 0.41, "Si": 0.0, "Hf": 0.58, "Pr": 0.01, "Dy": 0.0}, "threshold_shift_V": 0.186, "largest_force_left_eV_per_angstrom": 0.22, "dopants": {"Dy": {"effective_coordination_number": 5.6, "oxygen_bond_angstrom": 2.267, "share_of_its_oxygens_on_Si": 0.29, "share_of_its_oxygens_on_Hf": 0.67}, "Pr": {"effective_coordination_number": 5.0, "oxygen_bond_angstrom": 2.418, "share_of_its_oxygens_on_Si": 0.37, "share_of_its_oxygens_on_Hf": 0.53}}, "Si_O_Si_bridges": 43, "oxygens_on_one_Si": 10, "O_O_bonds": 0}, "structure_from_the_learned_potentials": {"cell_angstrom": [10.5, 10.5, 30.0], "elements": "O O O Si O O Si Si O O O O O O Si O O Si Si O O O Si O O Si Si Si Si O O O Si Si O O O O O O O O O Si O Si O O O O O O Si Si Si O Si O Si O Si O O Si O Si Si O O O O O O O Hf Hf O O O Hf O O O Hf O Hf Hf O O O O Hf O Hf O O Hf O Hf O Hf O O Hf O Hf O O O O O O Hf O O O O Hf Hf Hf O O O O O Hf O Hf O O O Hf Hf Hf O O Hf O Hf O O O O O O Pr Dy O O Pr Dy O O Dy O O Dy O O Pr Pr O O O", "tags": "01010100010011000111100111110000001010000111001100110011100000001111001121211112211112222111111121111222212212222111221122211112121121122122112111111111111111111111", "positions_angstrom": [[1.491, 1.993, 9.111], [5.69, 2.919, 12.5], [9.067, 2.102, 5.605], [6.54, 7.716, 13.05], [9.126, 8.83, 7.762], [7.894, 1.452, 12.817], [10.117, 4.784, 8.487], [3.852, 3.66, 6.774], [1.049, 8.034, 7.829], [6.128, 8.356, 9.538], [8.272, 7.332, 5.762], [5.706, 0.946, 8.332], [6.896, 1.956, 10.261], [0.39, 10.09, 9.408], [5.2, 6.271, 7.388], [8.322, 10.027, 5.567], [3.523, 3.583, 8.334], [0.608, 1.051, 10.074], [4.358, 3.171, 13.395], [2.342, 4.065, 10.652], [2.329, 7.502, 12.814], [2.605, 4.09, 5.862], [10.39, 8.672, 8.765], [1.367, 0.807, 11.55], [6.692, 6.28, 13.82], [7.112, 2.442, 11.812], [7.682, 8.532, 10.233], [9.652, 3.465, 11.162], [1.323, 4.971, 6.236], [8.034, 4.657, 5.959], [4.728, 7.453, 6.383], [4.507, 6.543, 8.836], [7.152, 0.854, 9.083], [3.943, 8.838, 6.678], [3.56, 8.136, 10.613], [4.949, 4.838, 6.684], [10.086, 4.64, 10.091], [9.481, 3.463, 7.783], [6.614, 1.457, 5.886], [8.233, 0.871, 7.864], [0.058, 4.29, 5.497], [7.72, 10.133, 10.017], [3.306, 1.862, 13.188], [4.519, 8.067, 9.347], [1.112, 4.947, 7.864], [1.286, 8.006, 6.217], [9.802, 1.932, 10.514], [3.595, 1.728, 10.539], [4.82, 10.1, 6.252], [6.773, 6.34, 7.65], [8.107, 3.734, 11.558], [9.303, 8.044, 9.95], [9.26, 3.594, 6.165], [5.319, 1.043, 6.742], [2.775, 2.93, 9.639], [7.428, 7.852, 11.689], [2.992, 0.96, 11.841], [9.29, 6.03, 7.847], [9.034, 8.709, 6.138], [0.013, 8.662, 5.489], [8.076, 6.075, 6.766], [2.578, 8.879, 5.828], [1.52, 6.485, 5.739], [8.101, 0.973, 6.241], [7.82, 4.306, 15.298], [3.548, 8.354, 12.198], [7.033, 5.73, 15.323], [8.055, 6.813, 15.962], [3.565, 8.89, 8.257], [4.25, 2.17, 6.346], [3.474, 9.996, 12.377], [6.972, 8.924, 14.009], [7.066, 5.468, 23.805], [1.967, 3.553, 16.864], [4.354, 5.705, 23.905], [6.008, 8.997, 19.744], [2.521, 4.027, 20.587], [5.35, 3.692, 20.414], [8.138, 3.908, 20.751], [4.471, 1.802, 23.944], [8.378, 0.353, 23.947], [3.137, 1.729, 19.649], [7.122, 2.285, 18.447], [8.483, 7.824, 17.672], [4.425, 9.055, 15.837], [7.136, 7.395, 23.119], [1.572, 3.661, 22.336], [5.432, 7.418, 24.338], [0.152, 3.585, 23.924], [6.371, 0.455, 20.447], [4.7, 10.224, 18.723], [1.725, 3.207, 18.857], [8.508, 9.57, 16.442], [2.737, 10.202, 19.27], [8.533, 1.337, 21.597], [6.425, 8.407, 17.625], [9.728, 9.176, 23.74], [2.479, 6.687, 20.784], [4.027, 5.483, 20.255], [5.058, 7.217, 19.679], [9.75, 9.282, 20.256], [8.194, 8.153, 24.511], [8.481, 6.278, 21.974], [9.344, 5.205, 23.499], [5.861, 2.052, 22.511], [5.189, 1.996, 19.371], [2.885, 2.212, 22.863], [5.064, 5.492, 22.09], [1.083, 10.204, 20.465], [2.5, 5.118, 23.342], [3.149, 0.094, 24.104], [8.653, 9.109, 22.03], [6.556, 3.974, 22.357], [5.959, 0.827, 15.753], [3.496, 9.778, 21.658], [2.638, 8.313, 18.359], [10.427, 6.865, 23.985], [4.344, 9.032, 23.574], [3.741, 4.458, 16.415], [6.538, 9.508, 15.814], [4.801, 3.752, 24.419], [5.662, 0.113, 24.065], [8.189, 3.392, 23.403], [8.625, 5.979, 18.499], [0.596, 5.002, 19.142], [9.34, 5.495, 20.245], [4.682, 2.846, 17.589], [9.555, 1.897, 23.281], [10.467, 7.328, 20.482], [0.376, 0.447, 23.892], [3.515, 5.334, 18.315], [8.639, 2.082, 19.711], [6.998, 0.212, 22.439], [1.18, 6.994, 18.824], [7.92, 8.416, 19.631], [3.047, 7.445, 23.8], [1.858, 0.316, 22.371], [10.328, 8.618, 18.339], [1.464, 6.923, 22.593], [5.969, 8.866, 22.171], [0.534, 1.987, 21.788], [0.194, 5.16, 21.926], [1.006, 8.892, 22.708], [0.526, 6.628, 16.947], [4.962, 7.848, 12.752], [9.977, 1.335, 13.665], [4.433, 7.386, 17.366], [1.07, 10.318, 15.131], [9.123, 0.27, 19.073], [10.152, 4.64, 16.092], [6.598, 2.757, 16.333], [0.64, 5.67, 14.341], [4.626, 3.079, 15.023], [1.733, 5.173, 12.409], [0.086, 3.495, 12.482], [1.936, 0.553, 17.663], [10.272, 0.372, 17.042], [10.368, 2.536, 18.768], [9.627, 2.06, 15.745], [3.352, 0.608, 15.741], [1.52, 7.655, 15.096], [3.545, 4.523, 13.25], [5.719, 5.441, 16.299], [3.197, 6.277, 15.867]]}, "structure_after_r2SCAN": {"cell_angstrom": [10.5, 10.5, 30.0], "elements": "O O O Si O O Si Si O O O O O O Si O O Si Si O O O Si O O Si Si Si Si O O O Si Si O O O O O O O O O Si O Si O O O O O O Si Si Si O Si O Si O Si O O Si O Si Si O O O O O O O Hf Hf O O O Hf O O O Hf O Hf Hf O O O O Hf O Hf O O Hf O Hf O Hf O O Hf O Hf O O O O O O Hf O O O O Hf Hf Hf O O O O O Hf O Hf O O O Hf Hf Hf O O Hf O Hf O O O O O O Pr Dy O O Pr Dy O O Dy O O Dy O O Pr Pr O O O", "tags": "01010100010011000111100111110000001010000111001100110011100000001111001121211112211112222111111121111222212212222111221122211112121121122122112111111111111111111111", "positions_angstrom": [[1.491, 1.993, 9.111], [5.731, 3.13, 12.316], [9.067, 2.102, 5.605], [6.653, 7.805, 12.865], [9.126, 8.83, 7.762], [7.981, 1.688, 12.812], [10.117, 4.784, 8.487], [3.852, 3.66, 6.774], [1.049, 8.034, 7.829], [6.268, 8.429, 9.098], [8.272, 7.332, 5.762], [5.706, 0.946, 8.332], [6.938, 1.981, 10.231], [0.392, 10.088, 9.434], [5.2, 6.271, 7.388], [8.322, 10.027, 5.567], [3.523, 3.583, 8.334], [0.628, 1.056, 10.087], [4.45, 3.325, 13.276], [2.446, 3.994, 10.721], [2.422, 7.602, 12.552], [2.605, 4.09, 5.862], [10.39, 8.672, 8.765], [1.426, 0.846, 11.558], [6.982, 6.371, 13.552], [7.178, 2.575, 11.74], [7.692, 8.53, 10.024], [9.705, 3.521, 11.134], [1.323, 4.971, 6.236], [8.034, 4.657, 5.959], [4.728, 7.453, 6.383], [4.507, 6.543, 8.836], [7.152, 0.854, 9.083], [3.943, 8.838, 6.678], [4.028, 8.384, 10.632], [4.949, 4.838, 6.684], [10.19, 4.682, 10.08], [9.481, 3.463, 7.783], [6.614, 1.457, 5.886], [8.233, 0.871, 7.864], [0.058, 4.29, 5.497], [7.729, 10.144, 10.02], [3.42, 2.011, 13.089], [4.663, 8.112, 9.232], [1.112, 4.947, 7.864], [1.286, 8.006, 6.217], [9.844, 1.96, 10.535], [3.647, 1.668, 10.457], [4.82, 10.1, 6.252], [6.773, 6.34, 7.65], [8.15, 3.858, 11.399], [9.33, 8.032, 9.921], [9.26, 3.594, 6.165], [5.319, 1.043, 6.742], [2.807, 2.901, 9.636], [7.221, 7.763, 11.353], [3.064, 1.013, 11.822], [9.29, 6.03, 7.847], [9.034, 8.709, 6.138], [0.013, 8.662, 5.489], [8.076, 6.075, 6.766], [2.578, 8.879, 5.828], [1.52, 6.485, 5.739], [8.101, 0.973, 6.241], [8.234, 4.611, 15.195], [3.733, 8.466, 12.184], [7.393, 5.991, 15.076], [8.257, 7.228, 15.627], [3.565, 8.89, 8.257], [4.25, 2.17, 6.346], [3.562, 10.092, 12.426], [7.298, 9.075, 13.601], [7.612, 5.906, 23.383], [2.306, 3.94, 16.576], [4.9, 6.144, 23.483], [6.603, 9.378, 19.248], [3.007, 4.398, 20.093], [5.836, 4.129, 20.028], [8.62, 4.309, 20.349], [5.017, 2.241, 23.523], [8.924, 0.792, 23.525], [3.666, 1.972, 19.632], [7.487, 2.713, 18.096], [9.121, 8.13, 17.242], [4.987, 9.404, 15.499], [7.682, 7.834, 22.697], [2.118, 4.1, 21.914], [5.979, 7.856, 23.916], [0.698, 4.024, 23.502], [6.948, 0.856, 20.021], [5.194, 10.648, 18.322], [2.246, 3.282, 18.499], [9.115, 9.862, 15.934], [3.31, 10.494, 19.055], [9.076, 1.778, 21.195], [6.96, 8.856, 17.256], [10.275, 9.614, 23.318], [2.999, 7.082, 20.361], [4.537, 5.861, 19.816], [5.566, 7.645, 19.261], [10.274, 9.67, 19.838], [8.741, 8.592, 24.09], [9.028, 6.717, 21.552], [9.891, 5.643, 23.077], [6.408, 2.49, 22.09], [5.619, 2.37, 19.096], [3.431, 2.65, 22.441], [5.611, 5.931, 21.668], [1.555, 10.635, 20.092], [3.046, 5.556, 22.92], [3.695, 0.533, 23.682], [9.2, 9.547, 21.608], [7.102, 4.412, 21.935], [6.514, 1.147, 15.49], [3.992, 10.126, 21.187], [3.128, 8.74, 17.935], [10.974, 7.303, 23.563], [4.89, 9.47, 23.152], [3.979, 4.887, 16.001], [7.078, 9.818, 15.418], [5.348, 4.191, 23.997], [6.208, 0.551, 23.643], [8.736, 3.831, 22.981], [9.0, 6.262, 18.092], [1.037, 5.38, 18.668], [9.837, 5.876, 19.816], [4.894, 3.202, 17.397], [10.102, 2.336, 22.86], [11.008, 7.705, 20.031], [0.923, 0.886, 23.47], [3.937, 5.839, 17.895], [9.04, 2.443, 19.296], [7.544, 0.651, 22.017], [1.714, 7.338, 18.433], [8.506, 8.719, 19.198], [3.594, 7.884, 23.378], [2.404, 0.754, 21.949], [10.927, 9.108, 17.97], [2.01, 7.361, 22.171], [6.515, 9.305, 21.75], [1.087, 2.43, 21.364], [0.726, 5.581, 21.5], [1.552, 9.33, 22.286], [0.591, 7.112, 16.676], [5.035, 7.928, 12.934], [10.152, 1.462, 13.554], [4.917, 7.772, 16.971], [1.586, 10.509, 15.023], [9.517, 0.63, 18.685], [10.486, 4.812, 16.121], [6.833, 3.142, 16.078], [0.837, 5.837, 14.236], [4.847, 3.186, 14.865], [1.79, 5.295, 12.382], [0.132, 3.57, 12.448], [2.442, 1.219, 17.567], [10.821, 0.71, 16.802], [10.769, 2.924, 18.383], [10.132, 2.38, 15.535], [3.863, 0.881, 15.599], [1.676, 7.968, 14.816], [3.597, 4.685, 13.38], [6.011, 5.677, 15.956], [3.445, 6.746, 15.566]]}, "notes_on_the_results": {"known_limit": "Where our DFT code holds a lanthanide's 4f shell in the core, it uses pslibrary's PAW files with an added f projector. That projector was set by agreement with VASP, so a repeat in VASP isn't wholly independent. "}, "run_times": ["melt and quench of 2 cells with the learned potential PET-MAD, 64 runs (164 atoms): 3,172 to 6,674 s each on 4 vCPUs (AMD EPYC, Intel Xeon).", "r²SCAN relaxation in our DFT code, 128 runs (164 atoms): 151 to 1,107 s each on 16 vCPUs (AMD EPYC, Intel Xeon).", "HSE06 single point in our DFT code, 4 runs (164 atoms): 592 to 872 s each on 16 vCPUs (AMD EPYC, Intel Xeon)."]}